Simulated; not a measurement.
{"formula": "Ba2YCr3O8", "space_group": "P4/mmm", "property": "Bader charges", "method": {"name": "r²SCAN+U (U = 1 eV on Cr), with Bader's analysis of the density", "program": "our DFT code", "known_error": "In our tests on over 100 crystals, our DFT code's and VASP's mean charges of an element differed by 0.01 e in the median, and by about 0.3 e at most, in perchlorates, where our DFT code's match a calculation with all the electrons."}, "notes": ["Sites are numbered by element in the order of the structure's list, and are given only where an element's atoms differ by 0.05 e or more.", "A Bader charge is not an oxidation state: in a salt it's usually smaller, and in an alloy it also counts how the atoms share the space.", "Our own script averages the atoms' charges, and gives any maximum of the density on a bond between two like atoms of a non-metal or metalloid to those atoms.", "Electrons between the atoms, as in an electride, count as an atom's unless the density has a maximum there.", "The remaining notes are on the crystal's structure and ground state.", "r²SCAN+U can choose the wrong magnetic order, or give one to a crystal that really has none."], "caution": "The crystal's structure or ground state is in some doubt; see the notes after the results.", "values": {"mean_charges_e": {"Ba": 1.55, "Y": 2.23, "Cr": 1.8, "O": -1.34}, "charges_of_unlike_sites_e": {"Cr1": 1.91, "Cr2": 1.74, "O1": -1.31, "O2": -1.3, "O3": -1.38}, "mean_basin_volumes_Å3": {"Ba": 20.6, "Y": 12.1, "Cr": 8.4, "O": 12.3}}, "structure": {"cell": {"a": 3.92, "c": 11.508}, "sites": [["Ba", "2g", 0, 0, 0.3356], ["Y", "1a", 0, 0, 0], ["Cr", "1d", 0.5, 0.5, 0.5], ["Cr", "2h", 0.5, 0.5, 0.1588], ["O", "2e", 0, 0.5, 0.5], ["O", "2h", 0.5, 0.5, 0.3209], ["O", "4i", 0, 0.5, 0.1219]], "relaxed_in": "r²SCAN+U (U = 1 eV on Cr)", "starting_structure": "a calculated one from the Materials Project"}, "ground_state": {"method": "r²SCAN+U", "program": "our DFT code", "energy_above_hull_meV_per_atom": 80, "magnetic_order": "ferrimagnetic"}, "notes_on_the_results": {"notes": ["The remaining notes are on the crystal's structure and ground state.", "The crystal comes out as a metal with its U, which suits insulators: a U favours moments, and an order of charges or orbitals that would open a gap can be missed."]}, "run_times": {"this_property": ["Our DFT code, r²SCAN+U single point with Bader charges (14 atoms, 600 k-points, spin-polarised): 17 s on 16 vCPUs (AMD EPYC)."]}}